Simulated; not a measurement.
{"formula": "Y2Rh3Ge5", "space_group": "Ibam", "property": "plasma frequency and Fermi velocity", "method": {"name": "r²SCAN", "program": "The DFT code and BoltzTraP2 26.3.1", "known_error": "In our tests on 28 metals, its plasma frequencies missed the measured ones by 13% in the median and were mostly too high, most of all in the magnets Fe and FeSn, at 1.7 and 2.6 times the measured."}, "notes": ["BoltzTraP2 interpolated the bands from 11144 irreducible k-points. The sums over the Fermi surface are at 300 K, without spin–orbit coupling. The plasma frequency is Drude's, unscreened. All electrons are taken to have one mean free path λ, which isn't calculated. Correlations that make electrons heavier are left out.", "These are the figures of the magnetic order that is given, and can change much with that order."], "caution": "The crystal's structure or ground state is in some doubt; see the notes after the results.", "structure": {"cell": {"a": 10.056, "b": 11.852, "c": 5.95}, "sites": [["Y", "8j", 0.2289, 0.3657, 0], ["Rh", "4a", 0, 0, 0.25], ["Rh", "8j", 0.1069, 0.6419, 0], ["Ge", "4b", 0.5, 0, 0.25], ["Ge", "8g", 0, 0.2207, 0.25], ["Ge", "8j", 0.1629, 0.098, 0]], "relaxed_in": "r²SCAN", "starting_structure": "a calculated one from the Materials Project"}, "values": {"plasma_frequency_eV": 2.68, "rms_fermi_velocity_1e5_m_per_s": 3.28, "resistivity_times_mean_free_path_1e-16_ohm_m2": 25.1, "lowest_plasma_frequency_eV": 2.38, "highest_plasma_frequency_eV": 2.9, "resistivity_times_mean_free_path_along_best_axis_1e-16_ohm_m2": 22.0, "resistivity_times_mean_free_path_along_worst_axis_1e-16_ohm_m2": 32.8, "spin_polarisation_of_current_percent": 3}, "ground_state": {"method": "r²SCAN", "program": "dft", "energy_above_hull_meV_per_atom": 0, "magnetic_order": "ferromagnetic", "kind_of_order_is_decided_in_this_method": false}, "notes_on_the_results": {"notes": ["The plasma frequency is 2.90 eV along c, 2.74 along b and 2.38 along a, with a root mean square of 2.68.", "The resistivity times λ is 22.0 × 10⁻¹⁶ Ω m² along c, 23.0 along b and 32.8 along a, with a harmonic mean of 25.1.", "The mean plasma frequency is 1.92 eV for the majority spin and 1.87 eV for the minority spin, which add in squares. In these sums the two spins have 0.25 and 0.20 states per eV and atom, with root-mean-square velocities of 3.14 and 3.45 × 10⁵ m/s. With one relaxation time, the current's spin polarisation is 3%, in favour of the majority spin.", "The remaining notes are on the crystal's structure and ground state.", "The crystal's relaxation began in space group C2/c with 20 atoms in the primitive cell, and ended within 0.03 Å of the higher symmetry of space group Ibam.", "The magnetic order is undecided, since the lowest states are too close to rank with confidence. DFT often gives a metal weak moments that the real one lacks, so this one's may not be real."]}, "run_times": {"this_property": ["r²SCAN single point with band energies, 43 runs (20 atoms, 288 k-points, spin-polarised): from 1.9 min (bands at 72 k-points) to 4.7 min (bands at 485 k-points) on 16 vCPUs, summing to 2.2 h.", "BoltzTraP2, band interpolation and Boltzmann transport, 4 runs (20 atoms, 14 bands): from 3 s (72 irreducible k-points) to 9 s (1,240 irreducible k-points) on 4 vCPUs (AMD EPYC), summing to 21 s.", "BoltzTraP2, band interpolation and Boltzmann transport, 2 runs (20 atoms, 14 bands): 40 s (3,928 irreducible k-points) and 7.8 min (11,144 irreducible k-points) on 32 vCPUs (Intel Xeon).", "Together these used 39 vCPU-hours."]}}